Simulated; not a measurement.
{"formula": "Sr2CrMoO6", "space_group": "P2_1/c", "property": "effective masses", "method": {"name": "r²SCAN+U without spin–orbit coupling or phonons, as the bare bands' conductivity masses, averaged over each edge's carriers at 300 K", "program": "The DFT code and BoltzTraP2 26.3.1"}, "notes": ["A carrier's mass is the harmonic mean over directions.", "The distance to the next band is the least at one k-point, among the states within 0.1 eV of the edge.", "A density-of-states mass is that of one band with both spins which would hold as many carriers.", "The moments are held in their order, which a real crystal may have lost at 300 K. Another order, even of nearly the same energy, can halve or double a heavy mass.", "These masses can depend strongly on the U, and with the same U two codes differed by a quarter in one of our tests. Real carriers in such a crystal may hop as small polarons, which are left out.", "Coordinates of k are in the reciprocal axes of the conventional cell.", "The remaining notes are on the crystal's structure and ground state.", "The gap in r²SCAN+U may be too narrow, but a U on Mo or W can also open a gap in a crystal that is really a metal.", "r²SCAN+U can choose the wrong magnetic order, or give one to a crystal that really has none."], "caution": "Some of these results are doubtful; see the notes after them.", "structure": {"cell": {"a": 5.544, "b": 5.517, "c": 9.651, "beta": 125.2}, "sites": [["Sr", "4e", 0.2497, 0.0035, 0.7492], ["Cr", "2a", 0, 0, 0], ["Mo", "2d", 0.5, 0, 0.5], ["O", "4e", 0.2148, -0.0007, 0.2489], ["O", "4e", 0.2605, 0.7457, 0.0186], ["O", "4e", 0.2779, 0.2494, 0.0161]], "relaxed_in": "r²SCAN+U (U = 1 eV on Cr and 2.7 eV on Mo)", "starting_structure": "a calculated one from the Alexandria database"}, "values": {"electron_mass_mₑ": 0.79, "electron_masses_by_direction_mₑ": {"along b": 0.51, "along a": 0.56, "normal to the ab plane": 30}, "electron_density_of_states_mass_mₑ": 1.3, "effective_density_of_conduction_states_at_300_K_per_cm3": 3.8e+19, "conduction_bottom_at": "Γ", "distance_to_the_next_conduction_band_of_its_spin_eV": 0.0, "distance_to_the_conduction_bottom_of_the_other_spin_eV": 1.18, "hole_mass_mₑ": 3.3, "hole_masses_by_direction_mₑ": {"normal to the ab plane": 1.7, "along b": 5.3, "along a": 7.6}, "hole_density_of_states_mass_mₑ": 5.7, "effective_density_of_valence_states_at_300_K_per_cm3": 3.4e+20, "valence_top_at": "zone-boundary point k = (0.5, 0, −1)", "distance_to_the_next_valence_band_of_its_spin_eV": 0.0, "distance_to_the_valence_top_of_the_other_spin_eV": 0.57}, "ground_state": {"method": "r²SCAN+U", "program": "dft", "energy_above_hull_meV_per_atom": 0, "magnetic_order": "ferrimagnetic"}, "notes_on_the_results": {"notes": ["The real crystal may be a metal, without these band edges."], "on_the_method": {"known_error": "We have no test on magnets or on bands as narrow as its holes', whose masses depend strongly on the functional and the U, and whose real carriers often hop as small polarons."}}, "run_times": {"this_property": ["r²SCAN+U single point with band energies, 7 runs (20 atoms, 150 k-points, spin-polarised): from 19 s (bands at 1 k-point) to 48 s (bands at 320 k-points) on 16 vCPUs (AMD EPYC), summing to 4.2 min.", "BoltzTraP2, band interpolation and Boltzmann transport (20 atoms, 4 bands, 745 irreducible k-points): 29 s on 4 vCPUs (AMD EPYC).", "Together these used 70 vCPU-minutes."]}}